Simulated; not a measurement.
{"series": "Capture at the levels of B_Si–Pt_Si in silicon", "what_changes": "the charge", "about": "These values are gathered from the members' own records, and the series may have further members that aren't given here. A pair of members is compared in the methods that have both. The methods disagree on it if two put it in opposite orders, each by more than any stated margin, and it's otherwise too close to tell if one is within that margin. Signs are counted likewise. A percentage is null where the mean size is within the margin. Agreement between methods doesn't show that they're right.", "quantities": [{"quantity": "the level above the valence band, in eV", "methods_and_checks": ["DFT, in supercells of 120 to 224 sites, with the screened hybrid HSE06, r²SCAN with 1/ε∞ of exact exchange (DD-r²SCAN), the middle-range hybrid HISS and plain r²SCAN. Each has its own band edges and its own curves, along the line between the two charges' minima. A small v is a vacancy. HSE06's levels passed their lab check, missing 55 measured ones, mostly in Si, Ge and GaN, by 0.13 eV on average (10% of the gap), while HISS's and r²SCAN's failed it. HSE06's differences within a host missed by 0.14 eV, nearly their own mean size, its only three in oxides were about 0.4 eV too shallow, and no gate oxide or silicon nitride was checked."], "members": [{"member": "(+1/0)", "HSE06": 0.27, "DD-r²SCAN": 0.27, "HISS": 0.36, "r²SCAN": 0.15}, {"member": "(0/-1)", "HSE06": 0.71, "DD-r²SCAN": 0.73, "HISS": 0.9, "r²SCAN": 0.55}], "agreement": {"margin": 0.03, "all methods": {"on_each_member's_sign": {"agree": 2, "disagree": 0}, "on_each_pair's_order": {"disagree": 0}}, "DD-r²SCAN against HSE06": {"on_each_member's_sign": {"agree": 2, "disagree": 0}, "on_each_pair's_order": {"disagree": 0}, "mean_difference": 0.01, "mean_absolute_difference_as_percent_of_the_mean_size": 2.0, "mean_absolute_difference_in_changes_between_members_as_percent_of_their_mean_size": 4.5}, "HISS against HSE06": {"on_each_member's_sign": {"agree": 2, "disagree": 0}, "on_each_pair's_order": {"disagree": 0}, "mean_difference": 0.14, "mean_absolute_difference_as_percent_of_the_mean_size": 28.6, "mean_absolute_difference_in_changes_between_members_as_percent_of_their_mean_size": 22.7}, "r²SCAN against HSE06": {"on_each_member's_sign": {"agree": 2, "disagree": 0}, "on_each_pair's_order": {"disagree": 0}, "mean_difference": -0.14, "mean_absolute_difference_as_percent_of_the_mean_size": 28.6, "mean_absolute_difference_in_changes_between_members_as_percent_of_their_mean_size": 9.1}}}, {"quantity": "the mean of the two charges' relaxation energies, in eV", "methods_and_checks": ["DFT, in supercells of 120 to 224 sites, with the screened hybrid HSE06, r²SCAN with 1/ε∞ of exact exchange (DD-r²SCAN), the middle-range hybrid HISS and plain r²SCAN. Each has its own band edges and its own curves, along the line between the two charges' minima. A small v is a vacancy. These missed their lab check: 20 in HSE06, mostly in GaN, were too large by 0.17 eV on average (53% of their mean), as an offset and not a factor, though changes within a host were good to 28%."], "members": [{"member": "(+1/0)", "HSE06": 0.08, "DD-r²SCAN": 0.08, "HISS": 0.1, "r²SCAN": 0.06}, {"member": "(0/-1)", "HSE06": 0.09, "DD-r²SCAN": 0.09, "HISS": 0.11, "r²SCAN": 0.08}], "agreement": {"margin": 0.03, "all methods": {"on_each_member's_sign": {"agree": 2, "disagree": 0}, "on_each_pair's_order": {"agree": 0, "disagree": 0}}, "DD-r²SCAN against HSE06": {"on_each_member's_sign": {"agree": 2, "disagree": 0}, "on_each_pair's_order": {"agree": 0, "disagree": 0}, "mean_difference": 0.0, "mean_absolute_difference_as_percent_of_the_mean_size": 0.0, "mean_absolute_difference_in_changes_between_members_as_percent_of_their_mean_size": null}, "HISS against HSE06": {"on_each_member's_sign": {"agree": 2, "disagree": 0}, "on_each_pair's_order": {"agree": 0, "disagree": 0}, "mean_difference": 0.02, "mean_absolute_difference_as_percent_of_the_mean_size": 23.5, "mean_absolute_difference_in_changes_between_members_as_percent_of_their_mean_size": null}, "r²SCAN against HSE06": {"on_each_member's_sign": {"agree": 2, "disagree": 0}, "on_each_pair's_order": {"agree": 0, "disagree": 0}, "mean_difference": -0.015, "mean_absolute_difference_as_percent_of_the_mean_size": 17.6, "mean_absolute_difference_in_changes_between_members_as_percent_of_their_mean_size": null}}}, {"quantity": "the classical barrier to capturing an electron, in eV, where the level is in the gap and the curves give one under 2.5", "methods_and_checks": ["DFT, in supercells of 120 to 224 sites, with the screened hybrid HSE06, r²SCAN with 1/ε∞ of exact exchange (DD-r²SCAN), the middle-range hybrid HISS and plain r²SCAN. Each has its own band edges and its own curves, along the line between the two charges' minima. A small v is a vacancy. These missed their lab check: half of 16 in HSE06 were 0.12 to 2.3 eV where the measured activation energy is under 0.09, so a high one doesn't show that the real capture is slow."], "members": [{"member": "(+1/0)", "note": "HSE06's, DD-r²SCAN's, HISS's and r²SCAN's rest on an extended curve."}, {"member": "(0/-1)", "note": "HSE06's, DD-r²SCAN's, HISS's and r²SCAN's rest on an extended curve.", "r²SCAN": 0.06}]}, {"quantity": "the classical barrier to capturing a hole, in eV, where the level is in the gap and the curves give one under 2.5", "methods_and_checks": ["DFT, in supercells of 120 to 224 sites, with the screened hybrid HSE06, r²SCAN with 1/ε∞ of exact exchange (DD-r²SCAN), the middle-range hybrid HISS and plain r²SCAN. Each has its own band edges and its own curves, along the line between the two charges' minima. A small v is a vacancy. These missed their lab check: half of 16 in HSE06 were 0.12 to 2.3 eV where the measured activation energy is under 0.09, so a high one doesn't show that the real capture is slow."], "members": [{"member": "(+1/0)", "note": "HSE06's and DD-r²SCAN's rest on an extended curve.", "r²SCAN": 0.05}, {"member": "(0/-1)", "note": "HSE06's, DD-r²SCAN's, HISS's and r²SCAN's rest on an extended curve."}]}]}